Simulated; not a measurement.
{"formula": "Sr2Au4Zn2Ga", "space_group": "I4/mmm", "property": "relaxed structure and formation energy", "method": {"name": "r²SCAN", "program": "dft", "known_error": "On alloys and other crystals with few anions or none in our tests, it missed measured formation enthalpies by 0.05 eV per atom and volumes by 1.5% on average. Its competing phases and elements may have used any of our builds. Put on one zero, their energies agreed within 0.13 meV per atom in nine of ten, but about one magnetic run in fifty ended in another state."}, "notes": ["A learned potential took the relaxation's first steps, and DFT finished it. No distortion of lower symmetry was looked for, except any that an order of spins or orbitals brings, so the crystal may be unstable against one.", "The values with spin–orbit coupling rest on a further run, with no atom moved. All the others leave it out.", "The hull is built from a list of measured and predicted phases of these elements, in the same method. Most of those were relaxed by a learned potential and then loosely by DFT, which in a few left the potential's cell as it was.", "In our tests the cohesive energies of 22 transition metals missed by 0.4 eV per atom on average, and a compound carries its elements' errors in proportion.", "The states at the Fermi level are averaged over about 0.1 eV.", "The formation energy is relative to fcc Sr (ferromagnetic in r²SCAN, unlike the real metal; the moments lower that metal by about 8 meV per Sr atom), fcc Au, hcp Zn and α-Ga.", "Our list of phases has no other structure of this formula, so none was compared."], "structure": {"cell": {"a": 6.873, "c": 8.409}, "sites": [["Sr", "4d", 0, 0.5, 0.25], ["Au", "8h", 0.2672, 0.2672, 0], ["Zn", "4e", 0, 0, 0.3297], ["Ga", "2a", 0, 0, 0]], "relaxed_in": "r²SCAN", "before_relaxation": {"source": "a calculated one from the Alexandria database", "space_group": "I4/mmm", "cell": {"a": 6.919, "c": 8.567}, "sites": [["Sr", "4d", 0, 0.5, 0.25], ["Au", "8h", 0.268, 0.268, 0], ["Zn", "4e", 0, 0, 0.324], ["Ga", "2a", 0, 0, 0]]}}, "values": {"formation_energy_eV_per_atom": -0.508, "energy_above_hull_meV_per_atom": 112, "cohesive_energy_eV_per_atom": 3.07, "band_gap_eV": 0.0, "states_at_fermi_level_per_eV_per_atom": 0.36, "unenhanced_sommerfeld_coefficient_mJ_per_K2_per_mol_of_atoms": 0.86, "density_g_per_cm3": 9.73, "volume_Å3_per_atom": 22.07, "magnetic_order": "none", "formation_energy_with_spin_orbit_eV_per_atom": -0.505, "band_gap_with_spin_orbit_eV": 0.0, "states_at_fermi_level_with_spin_orbit_per_eV_per_atom": 0.37, "dimensions_of_bonding": 3, "is_polar": false, "nearest_neighbours_Å": {"Au–Ga": 2.6, "Au–Zn": 2.68, "Sr–Au": 3.22}, "neighbours": {"Sr": "8 Au at 3.22 Å and 4 Zn at 3.50 Å [distorted cuboctahedron]", "Au": "1 Ga at 2.60 Å, 2 Zn at 2.68 Å, 2 Au at 3.20 Å and 4 Sr at 3.22 Å", "Zn": "4 Au at 2.68 Å, 1 Ga at 2.77 Å, 1 Zn at 2.86 Å and 4 Sr at 3.50 Å", "Ga": "4 Au at 2.60 Å and 2 Zn at 2.77 Å"}, "lowest_mixture_of_other_formulas": [{"formula": "SrAu2Zn2", "space_group": "I4/mmm", "share_of_atoms": 0.556, "formation_energy_eV_per_atom": -0.558, "structure_is_from": "OQMD"}, {"formula": "SrAu2Ga2", "space_group": "P4/nmm", "share_of_atoms": 0.278, "formation_energy_eV_per_atom": -0.64, "structure_is_from": "the Materials Project"}, {"formula": "SrAu2", "space_group": "Imma", "share_of_atoms": 0.167, "formation_energy_eV_per_atom": -0.793, "structure_is_from": "the Materials Project"}], "energy_above_that_mixture_meV_per_atom": 112}, "notes_on_the_results": {"notes": ["No lower state came from starting with parallel spins."]}, "run_times": {"relaxation_and_ground_state": ["The learned potential PET-MAD, first guess at the structure, which DFT may not use (9 atoms): 26 s on 4 vCPUs (AMD EPYC).", "r²SCAN single point, 5 runs (9 atoms): from 17 s (192 k-points, light settings) to 35 s (432 k-points) on 4 vCPUs (Intel Xeon), summing to 2.1 min.", "r²SCAN relaxation (9 atoms, 192 k-points, 6 steps): 34 s on 4 vCPUs (Intel Xeon).", "r²SCAN relaxation (9 atoms, 432 k-points, 5 steps): 6 s on 16 vCPUs (AMD EPYC).", "r²SCAN single point with band energies (9 atoms, 6×6×6 k-mesh, bands at 106 k-points): 42 s on 4 vCPUs (Intel Xeon).", "r²SCAN single point with density of states (9 atoms, 5×5×5 k-mesh, 10×10×10 k-mesh for the density of states): 31 s on 4 vCPUs (Intel Xeon).", "r²SCAN+SOC single point with density of states (9 atoms, 5×5×5 k-mesh, 10×10×10 k-mesh for the density of states): 15 s on 16 vCPUs (AMD EPYC).", "Together these used 23 vCPU-minutes."]}}